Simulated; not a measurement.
{"film": "CuAl2", "face": "θ-CuAl₂(101)", "precursor": "Cu(acac)2", "co_reactants": ["Al(CH3CH(CH2)CH3)3"], "abbreviations": {"CH3CH(CH2)CH3": "isobutyl, C4H9", "Hacac": "acetylacetone (enol), C5H8O2", "acac": "acetylacetonate, C5H7O2"}, "about": "A calculated cycle of thermal atomic layer deposition (ALD), in growth on one face of the film itself, so it says nothing of nucleation on another material. Its values are calculated, and use a measurement only where they say so. The precursor and the process may never have been tried, and volatility wasn't calculated. * marks an adsorbed species, (g) a gas and (s) a solid. Formulas show which atoms are joined, and no multiple bonds.", "caveat": "In rev-vdW-DF2's tests of this slab with Cl, CO and an adatom, a finer k-mesh than the energies' moved an energy of adsorption by up to 0.03 eV (2.5%), a wider cell (where the site was the same) by 0.01 eV (1.1%), and more held layers by 0.11 eV (10.4%), where the percentages are of those energies' mean size. By rev-vdW-DF2's static energies this ending would take up more Al even at the film's Al-poor limit, so a lone fragment here binds to a face that would probably be partly covered. The film is taken to be this form of the crystal, though it may grow in another, or be amorphous.", "series": ["Thermal ALD on θ-CuAl₂(101) with Al(CH3CH(CH2)CH3)3, in which the metal's precursor changes", "Thermal ALD on θ-CuAl₂(101) from Cu(acac)2, in which the co-reactant changes", "Thermal ALD from Cu(acac)2 and Al(CH3CH(CH2)CH3)3, in which the film or its face changes"], "conditions": "Cu(acac)2 at 10 Pa for 2 s, then Al(CH3CH(CH2)CH3)3 at 100 Pa for 10 s, each followed by 5 s in vacuum.", "method": {"slab": "The slab was cut from the crystal at rev-vdW-DF2's lattice (a = 6.044, c = 4.870 Å), and is 6.3 Å thick, with its lowest 42% of atoms held and Al and Cu outermost. In rev-vdW-DF2 its surface energy is 20% above that of the lowest face that was tried, (001), at chemical potentials midway between those of the film's equilibria with its two neighbouring solids.", "dft": "Plane-wave PAW DFT in our DFT code. Each adsorbed fragment and each step was calculated alone on a slab about 11 to 14 Å wide. Learned potentials proposed poses and paths, and rev-vdW-DF2 gave the structures and the adsorbates' harmonic vibrations. r²SCAN+rVV10, optB88-vdW and RPBE are single points on those. optB88-vdW is close kin to rev-vdW-DF2, so their agreement shows little. RPBE has no dispersion, and can leave a molecule unbound on those structures, which acts as a false barrier to its landing, so its kinetics means little for bulky precursors.", "network": "The steps were listed by rule: the loss of each ligand, the scissions of small fragments, chosen transfers of H and of ligands, and the ways to volatile products. A step outside that list may be faster. A metal complex or silane that any of our cycles doses is taken only in the pose in which it lands, even where a step makes it on the face. Some have a form that is lower by 0.2 to about 2 eV, so such a step can be far too slow. A larger ligand breaks down only by the one or two routes that a rough search with the learned potential PET-MAD found easiest, and takes H in one order. That choice matters: for one Ru precursor, adding other cycles' carbon fragments cut the growth 7 to 600 times, and the precursor's own deposition thousands of times. The co-reactant by itself runs on all this cycle's steps, which depend on the precursor's ligands, so its own deposit, and whether growth counts as self-limited, can differ greatly between cycles on one face.", "rates": "Harmonic transition-state theory, on the adsorbates' own modes less a saddle's lowest, with those under 50 cm⁻¹ raised to that, and ideal gases with their full entropy. There's no tunnelling, and equivalent paths count once. Diffusion and a molecule's landing in its adsorbed state are assumed to have no barrier. An atom joins or leaves a solid, with no barrier, as a bare adatom. On a flat face a lone one usually lies well above the solid, so the last ligand may leave more easily at a real step or island. A metal atom can also do so with one of the face's O, as at a kink, and in a further run with one halogen. Either can give etching, which may or may not be real. Where DFT's layers of a compound film's own elements, or of Al or Zn, gather into islands, atoms also pass straight between those and the solids, which can speed etching as well as growth, though a step's values are a lone adatom's. Other atoms first have to leave theirs.", "simulation": "Our own mean-field rate equations, with 15 sites a nm² and nothing fitted to measurements, ran from the clean face for up to 100 cycles. Residues can go on building up for thousands, so even a growth that isn't marked as still changing may later fall, or stop. By-products never return, one with a metal, Si or B but no C or H leaves no faster than its vapour pressure in that functional allows (where it isn't also a reactant, and the calculated solids and 100 Pa of O2 can make it up; RPBE's is often many powers of ten above the others', and can give false etching), and the face keeps its structure. In a cycle, residues stay on top and block the face, and a solid that their chemical potentials favour is only noted. The precursor was also run by itself, on the steps that all its cycles on this face share, and once more with its metal's carbides, nitrides, oxides and phosphides free to grow and one atomic layer of the film within reach. Any carbon of its own can also become graphite, with no barrier, in a third such run, and in no other. In those three its own O, and its N except on a nitride, are crowded as its other fragments are. No other solid has a surface of its own, so the model can miss the growth of an oxide that ends a real window. The cycles ended sooner only where they repeated exactly, or were very slow to integrate. Any others are marked as still changing if their deposit varied by over 5% plus 0.005 atoms a nm² in the last 30, unless they swing. A swing's mean can depend on the time steps. The metal and each calculated compound of the film's two elements can grow, with no barrier to nucleation or to mixing, though a bare metal atom reaches a compound only through its pure solid, and one atomic layer of the earlier film can react in each cycle, or in the whole of a reactant's run by itself. Many windows rest on that depth. Bare foreign adatoms that are under 1e-20 a site name no solid, unless the face also holds islands of them, or bare carbon chains.", "crowding": "A fragment's binding weakens as in DFT's layers of it, or of one with the same two or more atoms other than H, and steeply beyond the densest, which a small cell can make too sharp for a large ligand. Any other, and NH3, is raised by the layer's spreading pressure times its van der Waals footprint, and if it's volatile by at most its binding. Any attraction in DFT's layers is left out, unless single atoms gather into islands. A gas with a calculated vapour pressure counts as volatile above 1e-4 Pa, a sharp switch that can itself start or stop the growth. Only this cycle's own layers lend their curves, so another cycle on this face may crowd the same fragment differently. A molecule that may lie on top of the layer takes almost no room, so one that evaporates slowly can pile up past a layer. A metal complex's saddle is raised as its reactants are, and any other by the mean of its two sides. There are no hydrogen bonds between unlike species, so NH3 and H2O are hindered too much. In 5678 of our rev-vdW-DF2 calculations of a fragment or a saddle in a layer of another, made after this rule was chosen, the mean rise was 0.52 eV, and 0.80 eV by this rule, whose mean error was 0.50 eV (77% of the rises' mean size). 40% of those layers were of O, CO, Cl or F, and 75% on pure metals. A full layer can jam, since a step's products need their whole size in it, which can give a false lack of growth. Growth can be very sensitive to those sizes: making one residue 7% smaller cut one cycle's a hundredfold, and giving fragments that differ only in H their own sizes, in place of one, moved some onsets by over 200 K, in several functionals alike. The model also assumes that H crowds only H, that bare metal atoms crowd only each other, that a co-reactant's own O, N, halogen, Si, B, Al or Zn species crowd only each other (but for O beside a halide or oxide precursor), and that all the rest crowd each other. In DFT's layers those groups do crowd each other. The assumption stands in for a real layer's defects and for reactions on top of it, so the groups' amounts can add up to more than a real face holds. One further run has a single group. Where a layer was calculated in two cells, and its lone fragment binds more strongly in the wider one than in the narrower, that gain is left out, as is any smaller repulsion."}, "checks_against_measurements": ["This model missed our pass mark against published processes (70% of each outcome right, and temperatures within 50 K, better than guessing their median and 75% in order). So did an earlier version, whose cases guided its changes. It ran at its own doses, on flat faces, and is fitted to no case, but wasn't built blind to any. Growth counted, self-limited or not, at any temperature that the paper tried, unless one foreign solid stayed favoured. The figures are rev-vdW-DF2's. Its new cases are too few for a pass. Of 6 processes that grew the metal, it grew it in 3, but all of those are just old cases with one more dose. In 6 that grew an oxide or a nitride, it grew no metal, but nothing else either. For 7 precursors, its temperatures of decomposition were a mean 219 K from the published ones (42% of the absolute temperature; +162 K with its sign), or 120 K (23%; +40 K) if their carbon can become graphite, against 85 K for guessing their median. Many of the published ones are only upper bounds, and one is disputed. On the old cases, which are no test of the changes, it grew the metal in 19 of the 24 that did (RPBE in 4, and rev-vdW-DF2 in 2 if every adsorbate crowds every other), and wrongly in 3 of the 11 that didn't. It was off by 78 K (16%; +58 K) in 18 lowest reported temperatures of growth, against 47 K for guessing, and by 267 K (50%; +255 K) in 8 of decomposition, or 126 K (24%; +37 K) with graphite, against 86 K. Temperatures outside 50 to 650 °C count as those ends, and without graphite 9 of the 15 precursors didn't decompose below 650 °C. Most of the processes that grew the metal burn the ligands of Ru, Rh or Ir, and none confirms the model's growth from a chloride, or of a silicide or an aluminide.", "The model also missed our pass mark on published processes for Co, Cu, Ni, Pt, W and four nitrides, with no silicide or aluminide among them. They were listed beforehand, but the model was then changed after runs on closely related cycles, and a few weren't calculated. In rev-vdW-DF2 it grew the metal in 13 of 15 that did (7 if every adsorbate crowds every other, and 4 in RPBE), though two of those were only a Cu precursor's own decomposition. The count stayed at 13 until more of nitrogen's steps were added, which made it 14, but that came after these results had been seen, so the gain is no test. It grew the metal in just 2 of 12 more that had been set aside as poorer tests. It grew a conducting nitride in 2 of 10 that did, and only from 450 °C. Of 28 that gave an oxide, another nitride or nothing, it wrongly grew the conductor in 11 (4 with that crowding), and nothing in 14. With O₂ or O₃ as the only co-reactant, all 12 processes of Co, Cu, Ni and W really gave oxides, but it gave the metal in 7. It was off by a mean 122 K (23% of the absolute temperature; +89 K with its sign) in 11 lowest reported temperatures of growth, most of all on the nitrides, against 79 K for guessing their median. In 11 temperatures of decomposition, many only bounds and none on Cu or Ni, it was off by 264 K (51%; +264 K), or 135 K (26%; +84 K) with graphite, against 66 K. Those figures count as 650 °C the 2 that didn't grow below that, and the 7 that didn't decompose (1 with graphite).", "Against the tabulated enthalpies of 26 whole reactions of 12 precursors (halides, carbonyls and RuO₄), for each molecule of precursor, the mean absolute error was 1.57 eV (47% of the mean size) in rev-vdW-DF2, 1.59 (47%) in r²SCAN+rVV10, 1.94 (57%) in optB88-vdW and 1.76 (52%) in RPBE. Every one was too far uphill in every method, so the methods' spread doesn't show this error. VASP repeated three of them in all but RPBE, and was a further 0.05 to 0.36 eV uphill (2% to 13% of the error). In rev-vdW-DF2, 93 differences between them of over 0.3 eV (5.1 on average) were 15% off, and 95% had the right sign. So rev-vdW-DF2 missed our pass mark (0.5 eV and 15%). For 3 that burn two precursors' ligands, the mean absolute error was 5.53 eV (8.9% of the mean size) in rev-vdW-DF2, 4.46 (7.1%) in r²SCAN+rVV10, 5.67 (9.1%) in optB88-vdW and 4.88 (7.8%) in RPBE. So rev-vdW-DF2 missed our pass mark (the same).", "Against 15 barriers of small molecules on Ru, Rh, Ir and NiAl, derived from measurements (three are those of functionals that match molecular beams, one of them RPBE), the mean absolute error was 0.41 eV (46% of the mean size) in rev-vdW-DF2, 0.50 (55%) in r²SCAN+rVV10, 0.35 (39%) in optB88-vdW and 0.16 (18%) in RPBE. On average rev-vdW-DF2 put the 7 from the gas 0.56 eV (77%) too low, the 5 splittings on the surface 0.29 eV (31%) too low and the 3 recombinations 0.28 eV (22%) too high. In rev-vdW-DF2, 29 differences between them of over 0.2 eV (0.87 on average) were 58% off, and 86% had the right sign. So rev-vdW-DF2 missed our pass mark (0.2 eV and 25%, with differences under 50% off and 85% right in sign). RPBE met it. Trends between faces are barely tested. No measured case had a halogen, a precursor or a large ligand, or was on Mo or a silicide.", "Against 9 binding energies of H, O and small molecules on Ru, Rh and Ir, derived from measurements, the mean absolute error was 0.33 eV (29% of the mean size) in rev-vdW-DF2, 0.49 (43%) in r²SCAN+rVV10, 0.33 (29%) in optB88-vdW and 0.29 (25%) in RPBE. In rev-vdW-DF2, all of them were too strong. RPBE's error is mostly that of NH₃ and two alkanes, which it binds too weakly or not at all. In rev-vdW-DF2, 7 differences between them of over 0.2 eV (0.61 on average) were 25% off, and 100% had the right sign. So rev-vdW-DF2 missed our pass mark (0.2 eV and 25%, with differences under 50% off and 85% right in sign). Trends between faces are barely tested. No measured case had a halogen, a precursor or a large ligand, or was on Mo or a compound."], "this_network": {"fragments": 68, "steps": {"with a saddle": 93, "with no saddle on their lowest proposed path": 3, "with an estimated top": 1}, "layers": 14}, "how_steps_are_given": "Each functional's list is the reaction energy and the barrier (electronic, in eV), and log10 of the rate constant per second at 200, 300 and 400 °C. All are for the bare face, and count from reactants that lie apart, so crowding changes them. A rate is the constant times each reactant's coverage, and a landing's is for one site at its dose's pressure. The bonds and the prefactor are rev-vdW-DF2's, and the prefactor goes with the electronic barrier at 300 °C. The lists of fastest steps rank only scissions, chosen transfers and desorption, and not additions or most other reverse steps, which may be faster.", "cycle": {"simulation": "rev-vdW-DF2's at 400 °C", "outcome": "no growth of CuAl2, with solid C favoured; the co-reactant by itself, from the clean face, goes on depositing its own metal", "route": "A closed route for one unit of film, which doesn't run at any useful rate. It's pieced together from the commonest steps in any of that simulation's cycles, with a preference for taking up a co-reactant and for ordinary by-products.", "net": {"reaction": "4 Al(CH3CH(CH2)CH3)3(g) + Cu(acac)2(g) → CuAl2(s) + 2 Al(CH3CH(CH2)CH3)2(acac)(g) + 4 CH3CH(CH3)CH3(g) + 4 CH3C(CH2)CH3(g)", "electronic energy, and free energy at 200, 300 and 400 °C with each gas at 1 bar, in eV": {"rev-vdW-DF2": [-5.74, -9.3, -10.0, -10.69], "r²SCAN+rVV10": [-5.67, -9.23, -9.94, -10.63], "optB88-vdW": [-5.39, -8.95, -9.66, -10.35], "RPBE": [-6.46, -10.02, -10.73, -11.42]}, "agreement": "The functionals agree on the sign at 300 °C, where they differ by up to 1.07 eV, or 11% of its mean size.", "by_other_methods": {"about": "Enthalpy at 298 K, partly from measurement. The gases and the solid's free atoms are in each method, in Gaussians, with rev-vdW-DF2's vibrations. The atoms condense by their elements' measured enthalpies of sublimation (CRC Handbook, 2000), and a compound forms from its elements in rev-vdW-DF2. It has no spin–orbit coupling, whose lowering of a heavy atom would put deposition further downhill. No rate or simulation uses it. Against the tabulated enthalpies of 12 reductions of gaseous halides and oxides by H₂, the mean absolute error was 0.46 eV (20% of the mean size) in ωB97M-V, 0.55 (23%) in ωB97M(2) and 0.35 (15%) in CCSD(T). So ωB97M-V missed our pass mark (0.5 eV and 15%). On the 26 reactions by which the slabs' methods were checked, the mean absolute error was 0.72 eV (21% of the mean size) in ωB97M-V, 0.85 (25%) in ωB97M(2) and 0.32 (9.4%) in CCSD(T). On the 3 that burn ligands, the mean absolute error was 1.68 eV (2.7% of the mean size) in ωB97M-V, 1.68 (2.7%) in ωB97M(2) and 0.32 (2.1%) in CCSD(T) (on the 1 that gave a value). No scored case had Rh or Ir.", "enthalpy_at_25_°C_eV": {"ωB97M-V": -5.23, "ωB97M(2)": -5.44}}}, "doses": [{"dose": "Cu(acac)2", "sum": "2 Al(s) + Cu(acac)2(g) + 2 Al* → CuAl2(s) + 2 Al(acac)*", "steps": [{"step": "Cu(acac)2(g) → Cu(acac)2*", "rev-vdW-DF2": [-4.47, 0.0, 3.7, 3.7, 3.6], "r²SCAN+rVV10": [-4.61, 0.0, 3.7, 3.7, 3.6], "optB88-vdW": [-4.74, 0.0, 3.7, 3.7, 3.6], "RPBE": [-2.16, 0.0, 3.7, 3.7, 3.6]}, {"step": "Cu(acac)2* → Cu(acac)* + acac*, with no saddle by assumption", "note": "Many starts of Cu(acac)2* fell apart as they relaxed on the learned potential PET-MAD, so the simulation lets it split and rejoin with no saddle, beside any path that has one. DFT didn't test that.", "reaction_energy_eV": {"rev-vdW-DF2": -0.45, "r²SCAN+rVV10": -0.52, "optB88-vdW": -0.38, "RPBE": -0.81}}, {"step": "Cu(acac)* → Cu* + acac*", "note": "Its lowest proposed path had no saddle. Any further barrier is the height of a pose on that path over the lowest one.", "rev-vdW-DF2": [-0.21, 0.0, 13.0, 13.1, 12.9], "r²SCAN+rVV10": [-0.2, 0.0, 13.0, 13.1, 13.0], "optB88-vdW": [-0.21, 0.0, 13.0, 13.1, 13.1], "RPBE": [-0.24, 0.0, 12.7, 12.6, 12.6], "log10_prefactor": 13.1}, {"step": "Al(s) → Al*", "times": "2", "reaction_energy_eV": {"rev-vdW-DF2": 0.02, "r²SCAN+rVV10": -0.05, "optB88-vdW": 0.02, "RPBE": 0.04}}, {"step": "Al* + acac* → Al(acac)*", "times": "2", "note": "Its top is the highest of several saddles.", "rev-vdW-DF2": [-0.12, 0.63, 6.3, 7.5, 8.3], "r²SCAN+rVV10": [-0.12, 0.85, 3.9, 5.5, 6.6], "optB88-vdW": [-0.15, 0.57, 7.0, 8.0, 8.7], "RPBE": [0.15, 0.74, 5.2, 6.5, 7.5], "bonds_at_the_saddle": "Al–O 2.24 Å", "log10_prefactor": 13.0}, {"step": "Cu* → Cu(s)", "reaction_energy_eV": {"rev-vdW-DF2": 0.0, "r²SCAN+rVV10": 0.02, "optB88-vdW": -0.02, "RPBE": 0.13}}, {"step": "4 Cu(s) + Al* → Cu4Al(s)", "times": "1/4", "reaction_energy_eV": {"rev-vdW-DF2": -0.59, "r²SCAN+rVV10": -0.56, "optB88-vdW": -0.6, "RPBE": -0.64}}, {"step": "1/7 Cu4Al(s) + Al* → 4/7 CuAl2(s)", "times": "7/4", "reaction_energy_eV": {"rev-vdW-DF2": -0.22, "r²SCAN+rVV10": -0.14, "optB88-vdW": -0.23, "RPBE": -0.22}}]}, {"dose": "Al(CH3CH(CH2)CH3)3", "sum": "4 Al(CH3CH(CH2)CH3)3(g) + 2 Al(acac)* → 2 Al(s) + 2 Al(CH3CH(CH2)CH3)2(acac)(g) + 2 Al* + 4 CH3CH(CH3)CH3(g) + 4 CH3C(CH2)CH3(g)", "steps": [{"step": "Al(CH3CH(CH2)CH3)3(g) → Al(CH3CH(CH2)CH3)3*", "times": "4", "rev-vdW-DF2": [-1.13, 0.0, 4.8, 4.7, 4.7], "r²SCAN+rVV10": [-1.15, 0.0, 4.8, 4.7, 4.7], "optB88-vdW": [-1.31, 0.0, 4.8, 4.7, 4.7], "RPBE": [0.48, 0.48, -5.6, -4.6, -3.9]}, {"step": "Al(CH3CH(CH2)CH3)3* → Al(CH3CH(CH2)CH3)2* + CH3CH(CH2)CH3*", "times": "4", "rev-vdW-DF2": [-0.6, 0.06, 11.0, 11.2, 11.3], "r²SCAN+rVV10": [-0.83, 0.0, 11.9, 11.9, 11.9], "optB88-vdW": [-0.55, 0.09, 10.8, 10.9, 11.1], "RPBE": [-0.77, 0.21, 9.5, 9.9, 10.2], "bonds_at_the_saddle": "Al–C 2.10 Å", "log10_prefactor": 11.7}, {"step": "Al(CH3CH(CH2)CH3)2* → Al(CH3CH(CH2)CH3)* + CH3CH(CH2)CH3*", "times": "4", "rev-vdW-DF2": [-0.03, 0.51, 7.2, 8.1, 8.8], "r²SCAN+rVV10": [-0.21, 0.35, 8.9, 9.6, 10.0], "optB88-vdW": [0.1, 0.59, 6.4, 7.4, 8.2], "RPBE": [-0.27, 0.58, 6.5, 7.5, 8.3], "bonds_at_the_saddle": "Al–C 2.67 Å", "log10_prefactor": 12.6}, {"step": "Al(CH3CH(CH2)CH3)* → Al* + CH3CH(CH2)CH3*", "times": "4", "rev-vdW-DF2": [0.06, 0.76, 4.5, 5.9, 6.8], "r²SCAN+rVV10": [-0.02, 0.8, 4.1, 5.5, 6.5], "optB88-vdW": [0.06, 0.78, 4.3, 5.7, 6.7], "RPBE": [0.2, 0.97, 2.2, 4.0, 5.2], "bonds_at_the_saddle": "Al–C 2.37 Å", "log10_prefactor": 12.5}, {"step": "Al(acac)* + CH3CH(CH2)CH3* → Al(CH3CH(CH2)CH3)(acac)*", "times": "2", "rev-vdW-DF2": [-0.71, 0.35, 8.3, 8.9, 9.4], "r²SCAN+rVV10": [-0.55, 0.39, 7.9, 8.6, 9.1], "optB88-vdW": [-0.84, 0.26, 9.2, 9.7, 10.0], "RPBE": [-0.53, 0.59, 5.7, 6.8, 7.6], "bonds_at_the_saddle": "Al–C 2.46 Å", "log10_prefactor": 12.0}, {"step": "Al(CH3CH(CH2)CH3)(acac)* + CH3CH(CH2)CH3* → Al(CH3CH(CH2)CH3)2(acac)*", "times": "2", "rev-vdW-DF2": [0.73, 1.19, -0.4, 1.8, 3.3], "r²SCAN+rVV10": [0.87, 1.23, -0.8, 1.5, 3.0], "optB88-vdW": [0.71, 1.23, -0.8, 1.4, 3.0], "RPBE": [0.83, 1.43, -2.9, -0.3, 1.5], "bonds_at_the_saddle": "Al–C 2.52 Å", "log10_prefactor": 12.3}, {"step": "Al(CH3CH(CH2)CH3)2(acac)* → Al(CH3CH(CH2)CH3)2(acac)(g)", "times": "2", "rev-vdW-DF2": [1.21, 1.21, 8.1, 10.3, 11.8], "r²SCAN+rVV10": [1.32, 1.32, 6.8, 9.3, 10.9], "optB88-vdW": [1.4, 1.4, 6.0, 8.5, 10.3], "RPBE": [-0.92, 0.0, 13.0, 13.1, 13.1], "log10_prefactor": 20.9}, {"step": "CH3CH(CH2)CH3* → CH3C(CH2)CH3* + H*", "times": "4", "rev-vdW-DF2": [0.55, 1.03, 3.1, 4.8, 6.0], "r²SCAN+rVV10": [0.52, 1.12, 2.2, 4.0, 5.3], "optB88-vdW": [0.56, 1.07, 2.7, 4.4, 5.7], "RPBE": [0.58, 1.19, 1.5, 3.4, 4.8], "bonds_at_the_saddle": "C–H 1.70 Å", "log10_prefactor": 13.9}, {"step": "CH3CH(CH2)CH3* + H* → CH3CH(CH3)CH3*", "times": "4", "rev-vdW-DF2": [-0.22, 1.39, -1.5, 1.1, 2.9], "r²SCAN+rVV10": [0.01, 1.53, -3.0, -0.1, 1.8], "optB88-vdW": [-0.24, 1.45, -2.1, 0.6, 2.4], "RPBE": [-0.38, 1.41, -1.7, 0.9, 2.7], "bonds_at_the_saddle": "C–H 1.63 Å", "log10_prefactor": 13.3}, {"step": "CH3CH(CH3)CH3* → CH3CH(CH3)CH3(g)", "times": "4", "rev-vdW-DF2": [0.34, 0.34, 11.9, 12.4, 12.7], "r²SCAN+rVV10": [0.34, 0.34, 11.9, 12.4, 12.7], "optB88-vdW": [0.42, 0.42, 11.0, 11.6, 12.0], "RPBE": [-0.17, 0.0, 13.0, 13.1, 13.1], "log10_prefactor": 15.4}, {"step": "CH3C(CH2)CH3* → CH3C(CH2)CH3(g)", "times": "4", "rev-vdW-DF2": [0.47, 0.47, 11.3, 11.9, 12.4], "r²SCAN+rVV10": [0.57, 0.57, 10.2, 11.0, 11.6], "optB88-vdW": [0.52, 0.52, 10.7, 11.5, 12.0], "RPBE": [-0.16, 0.0, 13.0, 13.1, 13.1], "log10_prefactor": 16.1}, {"step": "Al* → Al(s)", "times": "2", "reaction_energy_eV": {"rev-vdW-DF2": -0.02, "r²SCAN+rVV10": 0.05, "optB88-vdW": -0.02, "RPBE": -0.04}}]}]}, "competing_reactions": {"fastest_steps_of_each_reactant_and_ligand": {"Cu(acac)2*": [{"step": "Cu(acac)2* → Cu(acac)* + acac*", "note": "Its lowest proposed path had no saddle. Any further barrier is the height of a pose on that path over the lowest one. In DFT further bonds parted beyond its top.", "rev-vdW-DF2": [-0.45, 0.0, 13.0, 13.1, 13.1], "r²SCAN+rVV10": [-0.52, 0.0, 13.0, 13.1, 13.1], "optB88-vdW": [-0.38, 0.0, 13.0, 13.1, 13.1], "RPBE": [-0.81, 0.0, 13.0, 13.1, 13.1], "log10_prefactor": 13.1}, {"step": "Cu(acac)2* → Cu(CH3C(O)CHC(CH2)O)(acac)* + H*", "rev-vdW-DF2": [0.23, 0.77, 5.1, 6.2, 7.0], "r²SCAN+rVV10": [0.02, 0.74, 5.3, 6.4, 7.2], "optB88-vdW": [0.28, 0.79, 4.8, 6.0, 6.9], "RPBE": [0.52, 1.01, 2.4, 4.1, 5.2], "bonds_at_the_saddle": "C–H 1.75 Å", "log10_prefactor": 13.0}, {"step": "Cu(acac)2* + H* → Cu(acac)* + Hacac*", "note": "Its top isn't a converged saddle, but is held where a learned potential's was.", "rev-vdW-DF2": [0.51, -0.8, 1.6, 3.3], "r²SCAN+rVV10": [0.61, 1.5, -2.5, 0.2, 2.1], "optB88-vdW": [0.57, 1.44, -1.8, 0.8, 2.6], "RPBE": [0.54, 1.49, -2.4, 0.3, 2.2], "log10_prefactor": 13.4}, {"step": "Cu(acac)2* → Cu(acac)2(g)", "rev-vdW-DF2": [4.47, 4.47, -28.4, -20.1, -14.4], "r²SCAN+rVV10": [4.61, 4.61, -29.8, -21.4, -15.4], "optB88-vdW": [4.74, 4.74, -31.2, -22.5, -16.4], "RPBE": [2.16, 2.16, -3.7, 0.2, 2.9], "log10_prefactor": 19.2}], "Al(CH3CH(CH2)CH3)3*": [{"step": "Al(CH3CH(CH2)CH3)3* → Al(CH3CH(CH2)CH3)2* + CH3CH(CH2)CH3*", "values": "as above"}, {"step": "Al(CH3CH(CH2)CH3)3* → Al(CH3CH(CH2)CH3)3(g)", "rev-vdW-DF2": [1.13, 1.13, 6.3, 8.3, 9.7], "r²SCAN+rVV10": [1.15, 1.15, 6.1, 8.1, 9.5], "optB88-vdW": [1.31, 1.31, 4.4, 6.7, 8.3], "RPBE": [-0.48, 0.0, 13.0, 13.1, 13.1], "log10_prefactor": 18.2}], "acac*": [{"step": "acac* → CH3CCHC(CH3)O* + O*", "rev-vdW-DF2": [-0.79, 0.41, 7.7, 8.3, 8.8], "r²SCAN+rVV10": [-0.97, 0.46, 7.2, 7.9, 8.4], "optB88-vdW": [-0.95, 0.36, 8.2, 8.8, 9.1], "RPBE": [0.22, 1.1, 0.3, 2.3, 3.6], "bonds_at_the_saddle": "C–O 1.94 Å", "log10_prefactor": 12.0}, {"step": "acac* → CH3C(O)CHC(CH2)O* + H*", "rev-vdW-DF2": [0.11, 1.04, 2.7, 4.3, 5.5], "r²SCAN+rVV10": [0.02, 1.05, 2.6, 4.2, 5.4], "optB88-vdW": [0.16, 1.06, 2.5, 4.1, 5.3], "RPBE": [0.54, 1.29, 0.1, 2.1, 3.6], "bonds_at_the_saddle": "C–H 1.70 Å", "log10_prefactor": 13.5}], "CH3CH(CH2)CH3*": [{"step": "CH3CH(CH2)CH3* → CH3C(CH2)CH3* + H*", "values": "as above"}]}, "the_precursor_alone": {"about": "One dose and purge of the precursor on the clean face at 400 °C, in rev-vdW-DF2's simulation.", "gases_given_off_less_taken_up_per_nm2": {"H2(g)": 4.8, "Cu(acac)2(g)": -2.5, "CH3CCH(g)": 0.4, "C2H2(g)": 0.36, "CH3CHCHC(CH3)O(g)": 0.34, "C2H4(g)": 0.0052}, "left_on_each_nm2": {"O*": 5.3, "Al*": 3.0, "CHCC*": 2.9, "Al(acac)*": 2.2, "Cu*": 2.0, "CH3CCHCCH2*": 0.37}, "one_of_its_routes": "CuAl2(s) + Cu(acac)2(g) → 2 Al(acac)* + 2 Cu*", "steps": [{"step": "Cu(acac)2(g) → Cu(acac)2*", "values": "as above"}, {"step": "Cu(acac)2* → Cu(acac)* + acac*, with no saddle by assumption", "values": "as above"}, {"step": "Cu(acac)* → Cu* + acac*", "values": "as above"}, {"step": "1/2 CuAl2(s) → 1/2 Cu(s) + Al*", "times": "2", "reaction_energy_eV": {"rev-vdW-DF2": 0.27, "r²SCAN+rVV10": 0.19, "optB88-vdW": 0.28, "RPBE": 0.27}}, {"step": "Al* + acac* → Al(acac)*", "times": "2", "values": "as above"}, {"step": "Cu(s) → Cu*", "reaction_energy_eV": {"rev-vdW-DF2": 0.0, "r²SCAN+rVV10": -0.02, "optB88-vdW": 0.02, "RPBE": -0.13}}]}, "by_thermodynamics": {"about": "Each reactant's most favourable overall reaction by itself or with the film, whatever its rate, among the calculated solids and this network's gases, by rev-vdW-DF2's free energy at 300 °C.", "Cu(acac)2": {"reaction": "17 CuAl2(s) + Cu(acac)2(g) → 4/3 Al2O3(s) + 10/3 Al4C3(s) + 18 CuAl(s) + 7 H2(g)", "electronic energy, and free energy at 200, 300 and 400 °C with each gas at 1 bar, in eV": {"rev-vdW-DF2": [-17.34, -20.57, -20.88, -21.2], "r²SCAN+rVV10": [-19.8, -23.02, -23.34, -23.66], "optB88-vdW": [-19.95, -23.18, -23.49, -23.81], "RPBE": [-11.14, -14.36, -14.67, -14.99]}, "agreement": "The functionals agree on the sign at 300 °C, where they differ by up to 8.82 eV, or 43% of its mean size."}, "Al(CH3CH(CH2)CH3)3": {"reaction": "15 CuAl2(s) + Al(CH3CH(CH2)CH3)3(g) → 4 Al4C3(s) + 15 CuAl(s) + 27/2 H2(g)", "electronic energy, and free energy at 200, 300 and 400 °C with each gas at 1 bar, in eV": {"rev-vdW-DF2": [-0.11, -8.96, -10.18, -11.41], "r²SCAN+rVV10": [-1.22, -10.07, -11.29, -12.53], "optB88-vdW": [-2.21, -11.07, -12.28, -13.52], "RPBE": [4.14, -4.71, -5.93, -7.16]}, "agreement": "The functionals agree on the sign at 300 °C, where they differ by up to 6.35 eV, or 64% of its mean size."}}, "decomposition_in_the_gas": {"method": "Single points in Gaussian bases in our DFT code, on PBE0-D3(BJ) structures, for the single steps that a search with the learned potential OrbMol-v2 found likeliest. Saddles have transition-state theory's rates, and bonds that break without one a ceiling, from rejoining at every collision. The rates are for 10 Pa of the vapour in 100 Pa of N2, and are forward ones alone, so less is lost where the products rejoin. Surfaces, chains and routes of several steps aren't counted, and can be far faster. Against 5 measured rates of silanes' and aluminium alkyls' eliminations at high pressure, the rates were off by a mean factor of 18.1 in ωB97M-V, 19.8 in PBE0-D3(BJ) and 86.0 in r²SCAN-D4. As free-energy barriers, in ωB97M-V, 8 differences between them of over 0.2 eV (0.68 on average) were 29% off, and 100% had the right sign. So ωB97M-V missed our pass mark (tenfold, with differences under 50% off and 85% right in sign). No transition metal's rate was checked, nor the slowing at low pressure. These rates aren't in the simulation.", "Cu(acac)2": {"fastest_at_400_°C": "Cu(acac)2 → Cu(acac) + acac", "log10 of a ceiling on the calculated channels' forward rate per second at 200, 300 and 400 °C": {"ωB97M-V": [-11.2, -6.0, -2.1], "PBE0-D3(BJ)": [-11.6, -6.8, -3.0], "r²SCAN-D4": [-8.2, -4.2, -1.4], "ωB97M(2)": [-9.2, -4.1, -0.4]}}, "Al(CH3CH(CH2)CH3)3": {"fastest_at_400_°C": "Al(CH3CH(CH2)CH3)3 → AlH(CH3CH(CH2)CH3)2 + CH3C(CH2)CH3", "doubts": ["Some of these results are doubtful; see the notes after them."], "log10 of the calculated channels' forward rate per second at 200, 300 and 400 °C": {"ωB97M-V": [1.4, 3.6, 5.1], "PBE0-D3(BJ)": [2.2, 4.3, 5.7], "r²SCAN-D4": [3.6, 5.4, 6.4], "ωB97M(2)": [1.1, 3.3, 4.9], "CCSD(T)": [1.1, 3.3, 4.9]}, "notes_on_the_results": {"doubts": ["This molecule is one of the check's. At 140 °C and high pressure, ωB97M-V's rate for single molecules is 280 times too fast."]}}}}, "simulated_growth": {"about": "Simulated every 25 °C. Growth is the metal's atoms a nm² in the last cycle, and counts from 0.15. It's unlimited, as in chemical vapour deposition, if it's over 30 or if a dose of the precursor by itself still deposits over a quarter as much after 200 to 1,900 s of it, on the shared steps, which lack any traps or routes that this cycle's add. That deposit may then still be changing, by tenfold or more. What one reactant deposits otherwise is named at about that share, and etching is a net loss of the metal. Such rates assume an endless supply of gas. Self-limited growth needn't be saturated, since the cycle may clear the residues that stop a reactant by itself. A window is where growth is self-limited, the metal's share of the deposit is within 9 at.% of the film's, the precursor doesn't go on depositing with its residues, and no foreign solid is named. One is named only if it's favoured at the end of every dose (in unlimited growth, of the precursor's), among the elements and the incomplete set of compounds, nearly all binary, that were calculated. The face also has to hold over one atom a nm² of each of its foreign elements, even if only in whole ligands, so a solid may be favoured within a window too. Of several, the one that gains most for each of its atoms is named, though another may be more stable. Where the cycles swing, and no solid passes that test in all of them, one that passes it in over half of them is named. All four functionals put every checked deposition from a halide, a carbonyl or RuO4 too far uphill, by about half of its enthalpy's mean size, so a lack of growth, or etching, may be false even where they agree.", "doubt": "Any metal from the precursor by itself grows at this compound face's rates, though it would soon cover the face, so such growth may be false. As the precursor lands, a ligand already lets go of much of its hold on the metal, so its binding includes that, and its first barriers aren't those of the whole molecule. Whether a search finds such a form is partly chance, and can make similar precursors' binding differ by over 2 eV. The precursor's carbon has no sink in the model's main runs, so any that stays shuts the face, and limits the growth by assumption. A lack of deposition by the precursor alone, or a window's upper end, is therefore no sign that it's stable. In the other limit, if its carbon can also become graphite with no barrier, which may be too easy, the precursor alone still stops up to 650 °C in rev-vdW-DF2. Other residues, or fragments that don't reach bare C, can still shut the face, so that is no sign of stability either. Near or below the simulated amounts of O*, DFT's layers rebuild the face or react, so their saturation is unsure, and a real face may go on reacting.", "rev-vdW-DF2": {"outcomes": {"50 °C": "no growth of CuAl2, with solid Al2O3 favoured", "75 to 100 °C": "no growth of CuAl2, with solid Al2O3 favoured; the co-reactant by itself, from the clean face, goes on depositing its own metal", "125 to 500 °C": "no growth of CuAl2, with solid C favoured; the co-reactant by itself, from the clean face, goes on depositing its own metal", "525 °C": "growth, off the film's composition, with solid Al2O3 favoured; a dose converts or removes nearly all of the main solid within reach, so the amounts may depend on that assumed depth; the co-reactant by itself, from the clean face, goes on depositing its own metal", "550 to 575 °C": "the cycles deposit an excess of the co-reactant's metal, off the film's composition, with solid Al2O3 favoured; the co-reactant by itself, from the clean face, goes on depositing its own metal", "600 to 650 °C": "unlimited growth, off the film's composition, with solid C favoured; the co-reactant by itself, from the clean face, goes on depositing its own metal"}, "°C": [100, 150, 200, 250, 300, 350, 400], "Cu in a cycle": [0, 0, 0, 0, 0, 0, 0], "Al in a cycle": [0, 0, 0, 0, 0, 0, 0], "Cu from the precursor alone, with no sink for its carbon": [0, 0, 0, 0, 0, 0, 0], "Cu from the precursor alone, if its residues can form solids, and its carbon graphite, with no barrier": [0, 0, 0, 0, 0.0072, 0.017, 0], "atoms from Al(CH3CH(CH2)CH3)3 alone, in one dose after a long exposure of the clean face": [11, 320, 5100, 50000, 330000, 1400000, 2900000], "still_changing_in_the_last_cycle": "450 to 500 °C", "where_the_layer_swings_from_cycle_to_cycle_so_that_the_last_ones'_mean_is_given": "525 °C", "C left in broken ligands by its first dose": [11, 11, 11, 11, 11, 11, 10], "at_400_°C_where_the_cycles_give_no_growth": {"left_on_each_nm2": {"Al*": 13, "O*": 12, "Al(acac)*": 2.4, "CHCC*": 0.89}, "most_limiting_step": "C* + O* → CO*, in the dose and purge of Al(CH3CH(CH2)CH3)3. Its barrier on the bare face is 2.09 eV. Made ten times faster both ways, it raises the growth a few cycles later from 6.7e-05 to 0.0003, the most of 2 tried that pile up no residue. Over the last 20 of 200 more cycles the mean growth is 0.00031 with that haste, and 5.8e-05 without."}}, "r²SCAN+rVV10": {"outcomes": {"50 to 75 °C": "no growth of CuAl2, with solid Al2O3 favoured", "100 °C": "no growth of CuAl2, with solid Al2O3 favoured; the co-reactant by itself, from the clean face, goes on depositing its own metal", "125 to 525 °C": "no growth of CuAl2, with solid C favoured; the co-reactant by itself, from the clean face, goes on depositing its own metal", "550 to 650 °C": "the cycles deposit an excess of the co-reactant's metal, off the film's composition, with solid Al2O3 favoured; the co-reactant by itself, from the clean face, goes on depositing its own metal"}, "°C": [100, 150, 200, 250, 300, 350, 400], "Cu in a cycle": [0, 0, 0, 0, 0, 0, 0], "Al in a cycle": [0, 0, 0, 0, 0, 0, 0], "Cu from the precursor alone, with no sink for its carbon": [0, 0, 0, 0, 0, 0, 0], "Cu from the precursor alone, if its residues can form solids, and its carbon graphite, with no barrier": [0, 0, 0, 0, 0, 0.0082, 0], "atoms from Al(CH3CH(CH2)CH3)3 alone, in one dose after a long exposure of the clean face": [1.2, 42, 750, 8400, 65000, 360000, 1400000], "where_the_layer_swings_from_cycle_to_cycle_so_that_the_last_ones'_mean_is_given": "550 to 575 °C", "C left in broken ligands by its first dose": [10, 10, 11, 11, 11, 11, 11], "at_400_°C_where_the_cycles_give_no_growth": {"left_on_each_nm2": {"Al*": 13, "O*": 12, "Al(acac)*": 2.4, "CHCC*": 0.99}, "most_limiting_step": "The face is still slowly filling with C and O, of which the doses remove less than they bring."}}, "optB88-vdW": {"outcomes": {"50 °C": "no growth of CuAl2, with solid Al2O3 favoured", "75 to 125 °C": "no growth of CuAl2, with solid Al2O3 favoured; the co-reactant by itself, from the clean face, goes on depositing its own metal", "150 to 475 °C": "no growth of CuAl2, with solid C favoured; the co-reactant by itself, from the clean face, goes on depositing its own metal", "500 °C": "no growth of CuAl2, with solid Al2O3 favoured; the co-reactant by itself, from the clean face, goes on depositing its own metal", "525 °C": "growth, with solid C favoured; the co-reactant by itself, from the clean face, goes on depositing its own metal", "550 to 575 °C": "growth, off the film's composition, with solid Al2O3 favoured; the co-reactant by itself, from the clean face, goes on depositing its own metal", "600 to 650 °C": "the cycles deposit an excess of the co-reactant's metal, off the film's composition, with solid Al2O3 favoured; the co-reactant by itself, from the clean face, goes on depositing its own metal"}, "°C": [100, 150, 200, 250, 300, 350, 400], "Cu in a cycle": [0, 0, 0, 0, 0, 0, 0], "Al in a cycle": [0, 0, 0, 0, 0, 0, 0], "Cu from the precursor alone, with no sink for its carbon": [0, 0, 0, 0, 0, 0, 0], "Cu from the precursor alone, if its residues can form solids, and its carbon graphite, with no barrier": [0, 0, 0, 0, 0.0073, 0.016, 0], "atoms from Al(CH3CH(CH2)CH3)3 alone, in one dose after a long exposure of the clean face": [2.5, 76, 1400, 15000, 120000, 620000, 2400000], "where_the_layer_swings_from_cycle_to_cycle_so_that_the_last_ones'_mean_is_given": "475 to 550 °C", "C left in broken ligands by its first dose": [11, 11, 11, 11, 11, 11, 8.5], "at_400_°C_where_the_cycles_give_no_growth": {"left_on_each_nm2": {"Al*": 13, "O*": 13, "Al(acac)*": 2.3, "CHCC*": 0.76}, "most_limiting_step": "The face is still slowly filling with O, of which the doses remove less than they bring."}}, "RPBE": {"outcomes": {"50 to 100 °C": "no growth of CuAl2, with solid Al2O3 favoured", "125 to 525 °C": "no growth of CuAl2, with solid C favoured", "550 °C": "no growth of CuAl2, with solid Al2O3 favoured", "575 °C": "unlimited growth, off the film's composition, with solid C favoured", "600 to 650 °C": "unlimited growth, off the film's composition, with solid Al2O3 favoured"}, "°C": [100, 150, 200, 250, 300, 350, 400], "Cu in a cycle": [0, 0, 0, 0, 0, 0, 0], "Al in a cycle": [0, 0, 0, 0, 0, 0, 0], "Cu from the precursor alone, with no sink for its carbon": [0, 0, 0, 0, 0, 0.011, 0.011], "Cu from the precursor alone, if its residues can form solids, and its carbon graphite, with no barrier": [0, 0, 0, 0, 0, 0.016, 0.013], "still_changing_in_the_last_cycle": "550 to 575 °C", "C left in broken ligands by its first dose": [3.1, 11, 11, 11, 11, 11, 11], "at_400_°C_where_the_cycles_give_no_growth": {"left_on_each_nm2": {"O*": 8.7, "Al*": 3.6, "Cu*": 2.8, "CHCC*": 1.8}}}, "rev-vdW-DF2, if every adsorbate crowds every other": {"50 to 75 °C": "no growth of CuAl2, with solid Al2O3 favoured", "100 to 200 °C": "no growth of CuAl2, with solid Al2O3 favoured; the co-reactant by itself, from the clean face, goes on depositing its own metal", "225 to 425 °C": "no growth of CuAl2, with solid C favoured; the co-reactant by itself, from the clean face, goes on depositing its own metal", "450 to 650 °C": "no growth of CuAl2, with solid Al2O3 favoured; the co-reactant by itself, from the clean face, goes on depositing its own metal"}}, "one_simulated_cycle": {"about": "Cycle 100 of rev-vdW-DF2's simulation at 400 °C, on each nm². Only the largest amounts are given.", "doses": [{"dose": "Cu(acac)2", "gases_given_off_less_taken_up": {}, "left_after_its_purge": {"Al*": 13, "O*": 12, "Al(acac)*": 2.4, "CHCC*": 0.89}, "change_in_solids": {}}, {"dose": "Al(CH3CH(CH2)CH3)3", "gases_given_off_less_taken_up": {}, "left_after_its_purge": {"Al*": 13, "O*": 12, "Al(acac)*": 2.4, "CHCC*": 0.89}, "change_in_solids": {}}]}, "simulated_window_up_to_400_°C": {"rev-vdW-DF2": "none", "r²SCAN+rVV10": "none", "optB88-vdW": "none", "RPBE": "none", "agreement": "No functional has one.", "rev-vdW-DF2, if every adsorbate crowds every other": "none"}}